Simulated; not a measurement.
{"formula": "Mg3InBi", "space_group": "Cmcm", "property": "orbital make-up of the electronic states", "method": {"name": "r²SCAN+rVV10, with Löwdin's projections of the states", "program": "our DFT code", "known_error": "In our tests on 61 crystals, our DFT code and VASP agreed within 0.05 eV on a centre and 1 point on a share nine times in ten, but another choice of orbitals often changes a share by 10 to 60% of itself, and typically moves a centre by 0.1 eV, or by 0.3 for an early metal's d and 0.7 for a metal's p."}, "notes": ["Our DFT code projects the states on free atoms' orbitals, made orthogonal by Löwdin's method, and our own script averages over energy, so counts and shares are approximate.", "A shell's centre is the mean energy of the middle 80% of its filled states, over all its element's atoms, and its marks are the means around their 10% and 90% points. Its count includes its share of the bonds, so a formally empty shell has one too.", "Energies are from the Fermi level, and states are counted down to −17 eV. A shell may have gaps between its marks, so its centre is a mean and needn't be a level. Weight in a distant band can pull a mark far out, and the centre too.", "Densities of states are of both spins, and are converged to about 5%, except beside narrow peaks and in dips. Those at the Fermi level are averaged over about 0.1 eV, so beside a steep edge they take in its tail.", "These states are calculated without spin–orbit coupling, which would split Bi 6p and In 5p."], "caution": "Some of these results are doubtful; see the notes after them.", "values": {"filled_shells": {"In 5s": {"electrons_per_atom": 1.5, "centre_eV": -5.55, "lower_mark_eV": -8.0, "upper_mark_eV": -1.6}, "In 5p": {"electrons_per_atom": 2.9, "centre_eV": -3.0, "lower_mark_eV": null, "upper_mark_eV": -0.6}, "Bi 6s": {"electrons_per_atom": 1.9, "centre_eV": -11.3, "lower_mark_eV": -11.9, "upper_mark_eV": -7.2}, "Bi 6p": {"electrons_per_atom": 4.5, "centre_eV": -2.9, "lower_mark_eV": -5.1, "upper_mark_eV": -0.9}}, "states_at_the_fermi_level_per_eV_per_atom": 0.31, "mean_states_per_eV_per_atom_in_ranges_from_the_fermi_level": {"−1.5 to 0 eV": 0.36, "−0.3 to 0 eV": 0.31, "0 to 0.3 eV": 0.33, "0 to 1.5 eV": 0.36}, "shares_at_the_fermi_level_percent": {"In 5p": 30, "Bi 6p": 22, "In 5s": 5, "Bi 6s": 1, "the rest": 42}, "states_at_the_fermi_level_per_eV_per_atom_of_its_element": {"In 5s": 0.078, "In 5p": 0.47, "Bi 6s": 0.022, "Bi 6p": 0.34}}, "structure": {"cell": {"a": 4.356, "b": 17.446, "c": 6.325}, "sites": [["Mg", "4c", 0, 0.1948, 0.25], ["Mg", "8f", 0, 0.4067, 0.5012], ["In", "4c", 0, 0.0096, 0.25], ["Bi", "4c", 0, 0.816, 0.25]], "relaxed_in": "r²SCAN+rVV10", "starting_structure": "a calculated one from the Alexandria database"}, "ground_state": {"method": "r²SCAN+rVV10", "program": "our DFT code", "energy_above_hull_meV_per_atom": 82, "magnetic_order": "none"}, "notes_on_the_results": {"notes": ["Part of In 5p lies far down, among the s bands, which pull its lower mark down to −6.6 eV, so that isn't given as a value.", "Within 1.5 eV of the Fermi level the density of states, per eV and atom and averaged over about 0.1 eV, is highest (0.44) at −1.40 eV. Within 1.5 eV of the Fermi level it is lowest (0.31) at −0.25 eV.", "The rest of the states lies in shells that aren't named, such as most elements' outer s, or in no orbital, as between the atoms. At the Fermi level it is so large that the named shells are a poor description. Most metals' empty p shells aren't projected on, so their neighbours' counts and shares take in part of that weight."]}, "run_times": {"this_property": ["Our DFT code, r²SCAN+rVV10 single point with density of states (10 atoms, 486 k-points, 2,816-point k-mesh for the density of states): 40 s on 16 vCPUs (AMD EPYC)."]}}